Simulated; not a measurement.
{"formula": "CaRu2PN", "space_group": "Cmcm", "property": "optical response and colour of a metal", "method": {"name": "r²SCAN", "program": "dft", "known_error": "In our tests on 21 metals, its reflectance near 633 nm missed the measured one by 4 percentage points in the median, but by 19 to 28 in copper, TiN and AuAl₂, and in an earlier test by 38 in VN."}, "notes": ["The spectrum is that of independent particles, without local fields or spin–orbit coupling. The free electrons' damping isn't calculated, but taken as 0.1 eV. The transitions between bands are smeared by 0.1 eV, and their lifetimes, which would smooth peaks and dips, are left out.", "A reflectance is a flat surface's at normal incidence, and the colour is that of its mirror reflection in daylight. They and ε are means over polarisations. The film is free-standing and has that mean ε, and the sunlight is AM1.5G. The sphere is far smaller than the wavelength, and a value for a range is a mean over photon energy.", "The lowest plasmon is taken as the first energy at which ε₁ rises through zero with an ε₂ under 2, or under 5 if that zero is sharp. The strongest peak of energy loss can lie far higher. Over 8 eV ε₁ often grazes zero, so the plasmon can be many eV wide, and another zero could have counted. Its energy hasn't been tested against measurement."], "values": {"unscreened_plasma_energy_of_free_electrons_eV": 3.91, "least_unscreened_plasma_energy_over_polarisations_eV": 3.03, "polarisation_of_plasmon_and_onset": "along b", "lowest_plasmon_eV": 19.38, "interband_onset_eV": null, "reflectance_percent": {"450 nm": 53, "550 nm": 52, "633 nm": 52, "650 nm": 52}, "permittivity_at_633_nm": {"ε1": 2.4, "ε2": 22}, "interband_ε2": {"0.5 eV": 33, "0.75 eV": 39, "1 eV": 38, "1.25 eV": 28, "1.5 eV": 22, "2 eV": 22, "3 eV": 13, "5 eV": 5.1}, "colour_CIELAB": {"L*": 77, "a*": 0, "b*": -1, "C*": 1}, "sunlight_absorbed_by_an_opaque_piece_percent": 44, "daylight_through_a_10_nm_film_percent": 21, "width_of_hyperbolic_range_eV": 0.0, "absorption_of_a_small_sphere_in_water_um2_per_um3": {"400 to 700 nm": 14, "700 to 1350 nm": 5.4}, "mean_interband_ε2_from_800_to_2500_nm": 33}, "structure": {"cell": {"a": 3.67, "b": 11.168, "c": 6.97}, "sites": [["Ca", "4c", 0, 0.46, 0.25], ["Ru", "8f", 0, 0.1639, 0.0513], ["P", "4c", 0, 0.7308, 0.25], ["N", "4a", 0, 0, 0]], "relaxed_in": "r²SCAN", "starting_structure": "a calculated one from the Alexandria database"}, "ground_state": {"method": "r²SCAN", "program": "dft", "energy_above_hull_meV_per_atom": 107, "magnetic_order": "none"}, "notes_on_the_results": {"notes": ["The free electrons' plasma energy is 3.91 eV (3.0 along a, 4.4 along b and 4.2 along c). The plasmon is given for light polarised along b, where the crystal conducts best. That polarisation's ε₁ first rises through zero at 0.63 eV, but with an ε₂ of 62 that is too damped to count as a plasmon. The lowest zero that is sharp, or has little loss, is the plasmon at 19.38 eV.", "Up to 8 eV, the mean ε₂ of the transitions between bands has a local peak of 41 at 0.9 eV. For light polarised along b, the ε₂ of the transitions between bands is already over 1 at 0.3 eV, the lowest energy that is looked at, so no onset is given. A clear window, in which it stays under 1 just above the plasmon, is looked for only where the plasmon lies under 5 eV.", "At 633 nm, by axis, ε is 3.0 + 17i along a, 2.2 + 35i along b and 1.9 + 15i along c. Depending on the polarisation, it reflects 48% along a, 61% along b and 47% along c, a contrast of 14 points.", "Between 0.5 and 5 eV, a small sphere of it in water absorbs with its most prominent peak at 4.72 eV, where its cross-section for each volume is 78 μm² per μm³ and ε is −1.2 + 3.9i for the polarisation that absorbs most. The sphere's plasmon needs ε₁ near −3.5 and a small ε₂.", "From 2.03 eV to 5.25 eV, ε₁ is negative for one polarisation and positive for another, and that is the widest of several such stretches. But to count as hyperbolic it has to be larger in size than ε₂ in both, and no such range is 0.05 eV wide. Within that stretch it comes nearest at 2.48 eV, where ε is 2.4 + 16i along a, −16 + 25i along b and 5.3 + 13i along c."]}, "run_times": {"this_property": ["r²SCAN single point with independent-particle optics (10 atoms, 432 k-points, 216-point k-mesh for the optics, 128 bands, k·p interpolation between the k-points): 4.0 min on 4 vCPUs (Intel Xeon)."]}}